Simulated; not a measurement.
{"material": "amorphous Co₇₅Y₂₅", "nominal_atomic_percent": {"Co": 75.0, "Y": 25.0}, "how_its_cells_were_made": "The learned potential PET-OMat-S 1.0 cooled 4 melts of about 100 atoms (starting temperature 1500 to 1800 K) at 12 to 14 K/ps, with its pressure corrected to DFT's, to 45% of their starting temperature, and then to 300 K in a few ps. VASP, in r²SCAN at one k-point, with collinear spin from a ferromagnetic start, then relaxed each glass's atoms and volume at 0 K. So fast a quench leaves more disorder than a real glass has, and the composition may really crystallise or unmix.", "cell": "Number 3 of 4. One cell's values scatter about the glass's.", "atoms_in_the_cell": {"Co": 75, "Y": 25}, "structure": {"method": "A learned potential's quench, relaxed in r²SCAN by VASP.", "cubic_cell_side_angstrom": 11.592, "positions_angstrom": {"Co": [[1.44, 3.04, 7.97], [8.29, 11.29, 4.22], [8.75, 2.21, 9.05], [5.34, 3.35, 5.42], [2.11, 5.57, 11.06], [0.71, 7.36, 10.05], [4.34, 5.83, 0.2], [5.75, 3.78, 1.15], [6.13, 4.91, 10.6], [2.26, 9.0, 9.2], [7.38, 7.76, 7.39], [6.89, 1.64, 4.66], [10.65, 3.96, 8.76], [11.47, 8.46, 3.69], [11.34, 9.42, 9.09], [3.37, 4.43, 9.28], [1.69, 3.1, 10.31], [2.91, 1.24, 11.42], [0.98, 9.52, 11.24], [10.48, 8.42, 11.16], [8.07, 4.25, 0.63], [10.22, 11.56, 8.81], [9.58, 2.56, 11.45], [6.05, 9.82, 7.54], [10.3, 3.94, 4.52], [10.65, 11.14, 3.65], [9.24, 9.23, 3.57], [2.6, 6.62, 1.62], [0.31, 1.9, 0.24], [3.26, 10.19, 11.04], [1.16, 3.28, 5.63], [0.6, 7.54, 0.99], [9.98, 3.3, 2.11], [9.25, 1.84, 4.15], [1.15, 7.75, 7.57], [10.01, 7.62, 1.91], [3.88, 10.4, 3.83], [7.03, 2.58, 10.81], [6.92, 9.56, 3.41], [3.64, 11.15, 1.48], [11.35, 4.89, 6.48], [6.33, 6.01, 1.5], [1.31, 11.5, 0.97], [5.12, 2.57, 3.14], [3.04, 3.0, 4.4], [4.62, 1.08, 5.02], [11.25, 9.83, 1.69], [10.67, 10.95, 11.09], [7.15, 5.88, 8.65], [11.05, 1.99, 9.67], [10.36, 0.61, 1.49], [2.88, 6.7, 9.13], [4.69, 0.59, 7.34], [9.29, 5.52, 2.15], [4.17, 10.07, 6.12], [3.93, 10.42, 8.51], [7.67, 7.51, 2.59], [8.7, 0.57, 10.66], [6.18, 5.33, 6.3], [3.51, 1.82, 8.99], [6.08, 10.87, 5.15], [2.14, 9.15, 1.75], [8.47, 4.38, 9.73], [2.75, 7.88, 11.27], [4.92, 6.12, 8.04], [4.88, 1.55, 1.07], [4.51, 3.07, 10.81], [3.21, 1.08, 3.07], [5.64, 0.05, 2.89], [0.16, 7.07, 5.66], [3.6, 8.24, 7.4], [1.47, 10.73, 3.27], [7.91, 9.45, 5.86], [3.4, 2.5, 6.73], [0.96, 5.25, 8.84]], "Y": [[7.66, 1.58, 1.77], [5.28, 8.11, 9.78], [5.69, 0.11, 10.38], [5.72, 7.83, 5.26], [2.73, 3.52, 1.33], [11.05, 4.95, 11.44], [1.42, 0.14, 9.38], [2.13, 0.23, 5.87], [0.52, 5.55, 3.31], [8.45, 9.59, 9.2], [10.73, 1.74, 6.66], [8.14, 6.86, 11.33], [5.77, 3.24, 8.27], [0.49, 1.9, 3.28], [2.4, 8.29, 4.61], [4.97, 8.65, 1.62], [4.38, 5.39, 3.37], [9.14, 6.87, 4.93], [10.7, 9.76, 6.27], [2.78, 5.34, 6.51], [8.51, 4.03, 6.73], [7.41, 4.34, 3.63], [10.08, 6.79, 8.35], [7.62, 0.5, 7.13], [8.38, 10.01, 1.06]]}}, "density": {"method": "The volume that VASP's r²SCAN gave after the learned potential's quench.", "known_error": "Against 31 measured amorphous metals it was 3% high on average, and its root-mean-square error in a change was 9%.", "g_per_cm3": 7.08}}